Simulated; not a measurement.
{"formula": "Ba2SrSeO6", "space_group": "Fm-3m", "property": "dielectric response", "method": {"name": "r²SCAN perturbation theory, at 0 K", "program": "dft", "known_error": "In our tests against measurements, in r²SCAN, electronic permittivities of main-group and closed-shell compounds were typically 4% too high (65 crystals), and static ones under 20 were 4% off (85, mostly measured at room temperature)."}, "notes": ["The indices and the reflectance, at normal incidence, hold well below the gap and above the vibrations, and the polarisability is by Clausius and Mossotti's relation.", "Tensors have x along a and y in the plane of a and b, and a Born tensor is that of the atom at its site's listed position, with a row for each direction of the field.", "The listed frequencies are harmonic, at Γ and transverse, with each degenerate set given once. Stability away from Γ wasn't calculated.", "The remaining notes are on the crystal's structure and ground state.", "The gap in r²SCAN is typically 20 to 30% too narrow, by our tests."], "structure": {"cell": {"a": 8.379}, "sites": [["Ba", "8c", 0.25, 0.25, 0.25], ["Sr", "4a", 0, 0, 0], ["Se", "4b", 0.5, 0.5, 0.5], ["O", "24e", 0.2838, 0, 0]], "relaxed_in": "r²SCAN", "starting_structure": "a calculated one from the Materials Project"}, "values": {"static_permittivity": 16.8, "electronic_permittivity": 3.82, "ionic_permittivity": 13.0, "refractive_index": 1.95, "principal_refractive_indices": [1.954, 1.954, 1.954], "birefringence": 0.0, "reflectance_below_the_gap": 0.104, "electronic_polarisability_Å3_per_formula_unit": 17.0, "static_permittivity_tensor": [[16.8, 0, 0], [0, 16.8, 0], [0, 0, 16.8]], "electronic_permittivity_tensor": [[3.82, 0, 0], [0, 3.82, 0], [0, 0, 3.82]], "born_charges_e": [{"site": "Ba", "mean": 2.73}, {"site": "Sr", "mean": 2.87}, {"site": "Se", "mean": 4.94}, {"site": "O", "mean": -2.21, "tensor": [[-2.95, 0, 0], [0, -1.84, 0], [0, 0, -1.84]]}], "infrared_active_frequencies_cm-1": [114, 203, 446, 606], "permittivity_that_each_adds": [7.22, 3.28, 1.91, 0.57], "other_optical_frequencies_cm-1": [65, 103, 303, 452, 551, 725], "highest_polar_longitudinal_frequency_cm-1": 689}, "ground_state": {"method": "r²SCAN", "program": "dft", "energy_above_hull_meV_per_atom": 0, "magnetic_order": "none"}, "notes_on_the_results": {"notes": ["Of the 13.0 that the ions add to the mean permittivity, 7.22 comes from the vibration at 114 cm⁻¹ (kinetic energy 49% Ba, 23% O, 16% Se and 13% Sr), 3.28 from that at 203 cm⁻¹ (69% Sr and 22% O) and 1.91 from that at 446 cm⁻¹ (57% Se and 42% O). The polar vibrations' mean frequency, weighted by what each adds and taken over inverse squares, is 142 cm⁻¹.", "The lowest optical vibration's kinetic energy is 100% O, and the highest one's 100% O.", "The structure's symmetry forbids piezoelectricity."]}, "run_times": {"this_property": ["r²SCAN DFPT Γ-point phonons, permittivity and Born charges with their ground state (10 atoms, 4×4×4 k-mesh, further k-points of its own for the field's response): 54 s on 4 vCPUs (Intel Xeon Platinum 8488C)."]}}